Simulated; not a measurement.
{"material": "amorphous SiO₂/largely crystalline HfO₂ with an oxide layer of 50% Mg and 50% Sr", "family": "dipole layers between amorphous silica and largely crystalline hafnia", "design": {"dopant": "Mg", "codopant": "Sr", "share": 50}, "added_cations_1e14_per_cm2": {"Mg": 3.63, "Sr": 3.63}, "method": "Learned potentials made this structure. NEP89 quenched the two films, and PET-MAD relaxed them, and then, with every mass set to 25 u, melted the middle of the stack at 5000 K, held it at 3200 K for 4.5 ps, cooled it to 1400 K in 9 ps and then to 100 K, and relaxed it. r²SCAN at 500 eV (PAW, Γ point, dipole correction) then relaxed it for up to 12 steps, towards 0.12 eV/Å. Atoms tagged 0 stayed where the potentials put them, and those tagged 2 moved as one body. The undoped stacks' and crystalline oxides' values were calculated beforehand in the DFT code, with the same PAW files. A threshold shift is the vacuum step of a blank, which is the same stack with a layer of HfO₂, less this stack's.", "check_against_measurements": "This method missed its check: for six elements, differences between mean shifts were 0.32 V off, where 0.25 was allowed and predicting no change gives 0.44. That supports a large change's direction, and not its size. The other quantities are unchecked. Measured with Sr alone, in other stacks: the most negative of five caps of unknown dose (Kirsch et al., Applied Physics Letters, 2008), whose shifts were 0.25 to 0.6 V in size (Sivasubramani et al., VLSI Symposium 2007).", "limits": "There is no silicon channel, gate metal or fixed charge, and the layer was put at the interface by hand. The potentials have no explicit long-range electrostatics. PET-MAD's energies favour large dipoles more than r²SCAN's do, so it probably exaggerates differences between layers. The slab's free faces can set its gap. The melt's height is fixed by an assumed volume for each oxide, which the added thickness mostly repeats.", "note": "This is one small glass. Its step scatters from glass to glass by 0.6 to 1.2 V, depending on the layer, so only the mean of many is a prediction. A state's shares are as the DFT code divides it among the atoms, and another division would give other shares.", "zero_of_the_shifts": "The blank only adds HfO₂ to HfO₂, which should shift nothing, yet its vacuum step lies 0.26 ± 0.05 V from that of the stack with no layer, for an unknown cause. So the zero of these shifts is unsure by about that much, and those from the blank were mostly more negative than the measured ones.", "threshold_shift_of_all_cells_V": {"mean": -0.717, "standard_error": 0.08, "cells": 128, "mean_from_the_stack_with_no_layer": -0.452}, "r2SCAN": {"vacuum_step_hafnia_less_silica_eV": -1.526, "slab_gap_eV": 4.334, "highest_filled_state_shares": {"O": 0.93, "Si": 0.01, "Hf": 0.03, "Sr": 0.03, "Mg": 0.01}, "lowest_empty_state_shares": {"O": 0.4, "Si": 0.0, "Hf": 0.59, "Sr": 0.0, "Mg": 0.0}, "threshold_shift_V": 0.424, "largest_force_left_eV_per_angstrom": 0.554, "dopants": {"Mg": {"effective_coordination_number": 4.08, "oxygen_bond_angstrom": 1.979, "share_of_its_oxygens_on_Si": 0.62, "share_of_its_oxygens_on_Hf": 0.46}, "Sr": {"effective_coordination_number": 4.55, "oxygen_bond_angstrom": 2.475, "share_of_its_oxygens_on_Si": 0.75, "share_of_its_oxygens_on_Hf": 0.31}}, "Si_O_Si_bridges": 41, "oxygens_on_one_Si": 14, "O_O_bonds": 0}, "structure_from_the_learned_potentials": {"cell_angstrom": [10.5, 10.5, 28.0], "elements": "O Si O Si O O Si Si O Si O Si O O O O Si O O O O Si Si O O O Si O O O O O Si O O O O Si O O O O Si O O Si Si Si O O O Si O O Si O O O O O O Si Si O O O O O Si Si Si Si O O O O O Hf O Hf O Hf O O O O Hf O O O Hf O O O Hf Hf O O O O O Hf O O O Hf O O O O O Hf Hf Hf Hf Hf Hf O O Hf O O O O Hf Hf O Hf O O Hf O Hf O O O O Hf Hf Hf O O O O O O Sr Sr Sr Mg O Sr Mg Mg O Mg O O O O", "tags": "1100011110000011101010000110011010101000100101000000110010011111111111001212111211112212122112111112212212221221121221222122121222221111221212111111111111111111", "positions_angstrom": [[2.511, 0.067, 10.183], [7.154, 3.784, 10.598], [5.775, 4.204, 5.377], [0.482, 7.724, 6.021], [7.397, 4.171, 7.387], [3.056, 3.869, 9.826], [6.291, 0.211, 10.999], [2.724, 4.795, 14.172], [6.466, 3.998, 12.031], [7.151, 4.893, 5.94], [1.87, 5.605, 8.256], [2.647, 4.184, 8.266], [4.549, 8.046, 6.279], [10.038, 4.964, 7.252], [6.787, 2.66, 9.471], [7.126, 5.168, 9.774], [6.405, 6.543, 9.63], [0.224, 9.252, 5.476], [7.603, 7.7, 9.612], [6.677, 8.81, 7.391], [7.525, 1.052, 11.621], [1.114, 0.074, 5.929], [10.056, 5.0, 5.621], [2.691, 8.866, 8.182], [0.391, 0.531, 7.297], [0.768, 3.789, 10.812], [2.296, 3.612, 11.253], [0.072, 7.45, 7.596], [1.223, 1.496, 5.148], [10.043, 5.786, 9.692], [9.468, 9.881, 12.02], [8.544, 4.627, 5.116], [2.577, 8.972, 9.797], [0.797, 4.043, 5.14], [4.885, 0.973, 11.055], [3.434, 2.932, 5.432], [6.728, 10.206, 9.531], [5.918, 7.465, 6.91], [4.088, 4.281, 7.531], [10.306, 6.548, 5.138], [4.322, 5.076, 14.392], [8.363, 1.619, 7.482], [0.286, 5.98, 8.277], [8.762, 3.615, 10.815], [2.669, 10.062, 5.982], [7.731, 6.228, 15.688], [9.507, 0.617, 8.105], [7.537, 9.067, 8.737], [5.611, 6.534, 8.202], [2.092, 7.518, 5.969], [8.942, 9.605, 8.209], [4.738, 3.371, 6.335], [6.101, 9.306, 11.889], [9.61, 0.989, 9.764], [7.131, 2.637, 7.872], [1.788, 3.089, 7.394], [9.735, 5.541, 12.266], [5.706, 2.26, 7.105], [6.842, 6.506, 5.973], [4.461, 7.681, 13.149], [3.145, 10.358, 12.779], [9.218, 0.871, 11.418], [4.928, 8.131, 11.696], [5.671, 6.754, 11.096], [2.583, 4.569, 12.536], [4.047, 8.552, 10.434], [9.85, 1.865, 12.523], [1.432, 8.073, 10.368], [3.305, 0.71, 11.448], [9.968, 4.694, 10.938], [1.808, 2.898, 5.757], [3.081, 8.616, 6.616], [7.329, 10.374, 17.271], [2.095, 8.897, 22.879], [0.501, 5.329, 17.3], [5.595, 8.895, 22.875], [3.824, 7.961, 17.036], [0.403, 6.766, 18.741], [9.052, 7.849, 18.77], [3.846, 2.498, 22.442], [3.97, 2.849, 17.209], [3.835, 1.449, 18.779], [5.76, 7.872, 18.628], [2.051, 6.216, 14.696], [3.848, 3.967, 21.051], [7.348, 3.966, 21.06], [5.575, 3.988, 17.647], [2.104, 6.454, 22.824], [2.083, 2.607, 18.86], [0.345, 3.97, 21.063], [7.345, 2.493, 22.446], [0.43, 0.057, 17.259], [5.581, 0.104, 19.182], [9.095, 6.453, 22.831], [3.806, 6.705, 18.726], [0.358, 1.41, 18.751], [5.464, 9.356, 15.314], [6.974, 5.583, 17.033], [2.173, 5.341, 19.185], [2.099, 3.646, 22.871], [7.349, 1.241, 20.86], [5.444, 9.437, 17.28], [3.854, 6.495, 20.865], [0.338, 1.244, 20.865], [3.864, 5.366, 17.179], [5.598, 5.084, 21.348], [0.343, 9.216, 21.066], [7.348, 6.494, 20.869], [5.669, 2.594, 19.056], [3.844, 9.215, 21.059], [9.093, 3.644, 22.879], [9.204, 3.975, 17.537], [2.14, 3.935, 17.308], [3.847, 7.746, 22.452], [2.094, 9.313, 17.262], [0.345, 7.749, 22.459], [9.095, 5.085, 21.355], [2.101, 0.109, 19.223], [5.597, 1.201, 22.811], [7.346, 7.746, 22.456], [3.844, 1.24, 20.86], [9.114, 0.084, 19.147], [7.348, 9.213, 21.061], [5.597, 6.451, 22.825], [9.223, 9.371, 17.105], [0.344, 2.497, 22.449], [2.105, 3.711, 15.213], [5.596, 10.329, 21.342], [0.348, 6.496, 20.874], [9.093, 8.897, 22.883], [2.094, 10.333, 21.348], [5.593, 3.643, 22.872], [7.39, 6.758, 18.796], [2.093, 7.878, 18.884], [9.091, 2.582, 19.0], [9.03, 5.297, 19.107], [2.094, 1.205, 22.816], [9.094, 10.333, 21.349], [7.387, 1.362, 18.728], [2.098, 5.086, 21.349], [7.379, 2.989, 17.138], [9.092, 1.202, 22.822], [2.222, 9.376, 15.314], [5.599, 5.333, 19.213], [0.377, 7.932, 16.954], [9.08, 5.272, 15.587], [0.706, 0.288, 13.968], [9.867, 7.795, 11.147], [7.467, 9.15, 14.074], [3.842, 6.652, 15.544], [8.016, 7.722, 16.253], [8.566, 3.729, 13.466], [3.826, 9.345, 14.231], [0.374, 6.404, 15.638], [2.618, 2.137, 11.764], [5.586, 5.584, 13.003], [3.793, 0.09, 17.288], [0.269, 2.814, 17.116], [9.341, 9.875, 15.233], [6.995, 6.211, 14.271]]}, "structure_after_r2SCAN": {"cell_angstrom": [10.5, 10.5, 28.0], "elements": "O Si O Si O O Si Si O Si O Si O O O O Si O O O O Si Si O O O Si O O O O O Si O O O O Si O O O O Si O O Si Si Si O O O Si O O Si O O O O O O Si Si O O O O O Si Si Si Si O O O O O Hf O Hf O Hf O O O O Hf O O O Hf O O O Hf Hf O O O O O Hf O O O Hf O O O O O Hf Hf Hf Hf Hf Hf O O Hf O O O O Hf Hf O Hf O O Hf O Hf O O O O Hf Hf Hf O O O O O O Sr Sr Sr Mg O Sr Mg Mg O Mg O O O O", "tags": "1100011110000011101010000110011010101000100101000000110010011111111111001212111211112212122112111112212212221221121221222122121222221111221212111111111111111111", "positions_angstrom": [[2.616, 0.09, 10.15], [7.226, 3.733, 10.549], [5.775, 4.204, 5.377], [0.482, 7.724, 6.021], [7.397, 4.171, 7.387], [3.166, 3.787, 9.745], [6.342, 0.23, 10.979], [2.865, 4.704, 13.841], [6.591, 3.858, 12.006], [7.151, 4.893, 5.94], [1.87, 5.605, 8.256], [2.647, 4.184, 8.266], [4.549, 8.046, 6.279], [10.038, 4.964, 7.252], [6.786, 2.629, 9.457], [7.172, 5.148, 9.795], [6.455, 6.525, 9.592], [0.224, 9.252, 5.476], [7.592, 7.686, 9.576], [6.677, 8.81, 7.391], [7.608, 1.021, 11.627], [1.114, 0.074, 5.929], [10.056, 5.0, 5.621], [2.691, 8.866, 8.182], [0.391, 0.531, 7.297], [0.807, 3.623, 10.548], [2.316, 3.55, 11.087], [0.072, 7.45, 7.596], [1.223, 1.496, 5.148], [10.114, 5.812, 9.754], [9.177, 9.491, 11.546], [8.544, 4.627, 5.116], [2.675, 8.997, 9.777], [0.797, 4.043, 5.14], [4.96, 1.035, 11.072], [3.434, 2.932, 5.432], [6.735, 10.239, 9.504], [5.918, 7.465, 6.91], [4.088, 4.281, 7.531], [10.306, 6.548, 5.138], [4.414, 5.153, 14.027], [8.363, 1.619, 7.482], [0.286, 5.98, 8.277], [8.831, 3.518, 10.721], [2.669, 10.062, 5.982], [7.863, 5.981, 15.326], [9.507, 0.617, 8.105], [7.537, 9.067, 8.737], [5.611, 6.534, 8.202], [2.092, 7.518, 5.969], [8.942, 9.605, 8.209], [4.738, 3.371, 6.335], [6.097, 9.323, 11.845], [9.665, 0.986, 9.732], [7.131, 2.637, 7.872], [1.788, 3.089, 7.394], [9.958, 5.194, 12.312], [5.706, 2.26, 7.105], [6.842, 6.506, 5.973], [4.405, 7.766, 13.009], [3.192, 10.439, 12.761], [9.257, 0.578, 11.294], [4.979, 8.128, 11.585], [5.697, 6.718, 11.063], [2.6, 4.63, 12.228], [4.193, 8.584, 10.283], [10.011, 1.335, 12.514], [1.632, 8.057, 10.468], [3.376, 0.759, 11.412], [10.056, 4.574, 10.852], [1.808, 2.898, 5.757], [3.081, 8.616, 6.616], [7.766, 10.013, 16.79], [2.464, 8.425, 22.394], [0.794, 4.874, 16.82], [5.964, 8.423, 22.39], [4.23, 7.551, 16.622], [0.77, 6.273, 18.32], [9.424, 7.407, 18.406], [4.215, 2.025, 21.956], [4.3, 2.366, 16.691], [4.2, 1.03, 18.294], [6.078, 7.428, 18.314], [2.043, 6.044, 14.294], [4.217, 3.495, 20.565], [7.717, 3.494, 20.574], [5.875, 3.555, 17.149], [2.473, 5.982, 22.339], [2.427, 2.151, 18.371], [0.714, 3.498, 20.578], [7.714, 2.021, 21.961], [0.79, -0.355, 16.721], [5.984, -0.34, 18.691], [9.464, 5.981, 22.346], [4.218, 6.243, 18.252], [0.711, 0.977, 18.256], [5.857, 9.236, 14.966], [7.027, 5.203, 16.491], [2.464, 4.864, 18.72], [2.468, 3.174, 22.386], [7.718, 0.769, 20.375], [5.854, 8.996, 16.902], [4.223, 6.023, 20.38], [0.707, 0.772, 20.38], [4.166, 4.853, 16.817], [5.967, 4.612, 20.862], [0.712, 8.743, 20.58], [7.717, 6.021, 20.384], [6.025, 2.134, 18.547], [4.213, 8.743, 20.574], [9.462, 3.172, 22.394], [9.571, 3.541, 17.043], [2.51, 3.553, 16.874], [4.216, 7.274, 21.967], [2.469, 8.842, 16.968], [0.714, 7.277, 21.974], [9.464, 4.613, 20.87], [2.428, -0.355, 18.737], [5.966, 0.729, 22.326], [7.715, 7.273, 21.97], [4.213, 0.768, 20.374], [9.514, -0.366, 18.667], [7.717, 8.741, 20.576], [5.966, 5.979, 22.34], [9.585, 8.872, 16.782], [0.713, 2.025, 21.964], [2.415, 3.481, 14.797], [5.966, 9.857, 20.857], [0.717, 6.024, 20.388], [9.462, 8.424, 22.398], [2.463, 9.86, 20.863], [5.962, 3.171, 22.387], [7.717, 6.319, 18.296], [2.494, 7.388, 18.487], [9.463, 2.147, 18.527], [9.343, 4.848, 18.602], [2.463, 0.733, 22.331], [9.463, 9.861, 20.864], [7.755, 0.963, 18.248], [2.468, 4.614, 20.864], [7.746, 2.611, 16.618], [9.461, 0.73, 22.337], [2.632, 8.851, 14.993], [5.986, 4.856, 18.747], [0.742, 7.508, 16.651], [9.214, 5.03, 15.25], [1.072, 0.207, 14.202], [10.479, 7.553, 11.772], [7.77, 8.978, 13.675], [3.737, 6.968, 14.741], [8.098, 7.341, 16.223], [8.696, 3.246, 13.278], [4.21, 9.536, 14.046], [0.45, 6.098, 15.274], [2.655, 2.15, 11.743], [5.816, 5.489, 12.774], [4.163, -0.365, 16.87], [0.591, 2.329, 16.57], [9.825, 8.939, 14.787], [7.242, 6.281, 13.895]]}, "run_times": ["melt and quench of 2 cells with the learned potential PET-MAD, 64 runs (160 atoms): 1,977 to 6,755 s each on 4 vCPUs (AMD EPYC, Intel Xeon).", "r²SCAN relaxation, 128 runs (160 atoms): 87 to 1,146 s each on 16 vCPUs (AMD EPYC, Intel Xeon).", "HSE06 single point, 4 runs (160 atoms): 406 to 487 s each on 16 vCPUs (AMD EPYC)."]}